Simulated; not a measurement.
{"formula": "Mn2VGa", "space_group": "Fm-3m", "property": "relaxed structure and ground state", "method": {"name": "BEEF-vdW", "program": "VASP 6.6.1", "in_general": "The crystal is relaxed with density functional theory in VASP, a plane-wave PAW code, using BEEF-vdW, a nonlocal van der Waals functional that was trained on molecules, solids and surfaces, with spin. DFT starts from a learned potential's guess (PET-MAD or PET-OMat) where that lies near the starting structure, and from the starting structure too where the guess goes far. A few collinear magnetic orders are tried wherever a moment survives, and the relaxation keeps the starting symmetry unless such an order lowers it. All this is at 0 K, for perfectly ordered crystals, without zero-point energy, spin–orbit coupling or a Hubbard U. VASP gives the energies, forces and stresses, and our own optimiser moves the atoms and the cell, with the stress corrected for the finite cutoff."}, "values": {"volume_Å3_per_atom": 12.43, "density_g_per_cm3": 7.7, "formation_energy_eV_per_atom": -0.222, "band_gap_eV": 0.0, "magnetic_order": "ferrimagnetic", "net_spin_moment_μB_per_formula_unit": 1.99, "largest_atomic_spin_moment_μB": 1.5}, "structure": {"cell": {"a": 5.838}, "sites": [["Mn", "8c", 0.25, 0.25, 0.25], ["V", "4a", 0, 0, 0], ["Ga", "4b", 0.5, 0.5, 0.5]], "relaxed_in": "BEEF-vdW", "starting_structure": "a calculated one from the Materials Project", "before_relaxation": {"space_group": "Fm-3m", "cell": {"a": 6.058}, "sites": [["Mn", "8c", 0.25, 0.25, 0.25], ["V", "4a", 0, 0, 0], ["Ga", "4b", 0.5, 0.5, 0.5]]}}, "notes_on_the_results": {"notes": ["Relaxed Mn₂VGa: space group Fm-3m, 4 atoms in the primitive cell, 12.43 Å³ per atom, 7.70 g/cm³", "Neighbours: Mn has 4 V at 2.53 Å, 4 Ga at 2.53 Å and 6 Mn at 2.92 Å. V has 8 Mn at 2.53 Å and 6 Ga at 2.92 Å. Ga has 8 Mn at 2.53 Å and 6 V at 2.92 Å.", "Formation energy: −0.222 eV per atom, from α-Mn (space group I-43m, taken as ferrimagnetic, unlike the real metal), bcc V (space group Im-3m) and α-Ga (space group Cmce).", "Magnetism: ferrimagnetic, with a net moment of 1.99 μB per formula unit (μ₀M = 0.466 T). Spins are opposed in all of the Mn–V pairs at 2.53 Å and in none of the Mn–Mn pairs at 2.92 Å. The moments within atomic spheres, whose radii are about 0.4 of each atom's shortest bond and so grow with it, are Mn 1.50, V −0.91 μB.", "This is the lowest state found from 14 collinear starts. On the structure relaxed from parallel spins, rougher runs with fewer k-points give the states these energies in meV per Mn or V atom, by the share of pairs that are opposed: this order (all of Mn–V at 2.53 Å and none of Mn–Mn at 2.92 Å), 0; 3/4 of Mn–V at 2.53 Å and half of Mn–Mn at 2.92 Å (0.4 μB on V), +59; 2/3 of Mn–Mn at 2.92 Å (no moment on V), +72. Some spins of a parallel start turned over by themselves, so there is no relaxed parallel state to compare with. The list leaves out further states, from +92 up.", "Band gap (BEEF-vdW): none, so it is a metal. The density of states at the Fermi level, averaged over about 0.1 eV, is 0.83 per eV per atom. Its spin polarisation is 96%, in favour of the minority spin."]}, "run_times": {"this_calculation": ["VASP, BEEF-vdW single point, 16 runs: from 18 s (4 atoms, 8×8×8 k-mesh, light settings) to 3.9 min (4 atoms, 432 k-points, spin-polarised, light settings) on 16 vCPUs, summing to 26 min.", "The learned potential PET-OMat, finite-difference Hessian to precondition DFT's relaxation, 3 runs: from 9 s (4 atoms) to 11 s (8 atoms) on 4 vCPUs (Intel Xeon), summing to 30 s.", "VASP, BEEF-vdW relaxation, 3 runs (spin-polarised): from 71 s (4 atoms, 7×7×7 k-mesh, 3 steps) to 6.1 min (8 atoms, 245 k-points, 4 steps) on 16 vCPUs, summing to 11 min.", "VASP, BEEF-vdW single point with band energies (4 atoms, 13×13×13 k-mesh, bands at 96 k-points, spin-polarised): 89 s on 16 vCPUs (AMD EPYC).", "Together these used 10 vCPU-hours."]}}